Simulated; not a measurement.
{"formula": "Mg2Zn4Ga3", "space_group": "P-1", "property": "orbital make-up of the electronic states", "method": {"name": "r²SCAN, with Löwdin's projections of the states", "program": "our DFT code", "known_error": "In our tests on 61 crystals, our DFT code and VASP agreed within 0.05 eV on a centre and 1 point on a share nine times in ten, but another choice of orbitals often changes a share by 10 to 60% of itself, and typically moves a centre by 0.1 eV, or by 0.3 for an early metal's d and 0.7 for a metal's p."}, "notes": ["Our DFT code projects the states on free atoms' orbitals, made orthogonal by Löwdin's method, and our own script averages over energy, so counts and shares are approximate.", "A shell's centre is the mean energy of the middle 80% of its filled states, over all its element's atoms, and its marks are the means around their 10% and 90% points. Its count includes its share of the bonds, so a formally empty shell has one too.", "In our tests against measurement (in arXiv:1505.05245 and arXiv:2007.11150), r²SCAN put the d states of Zn and Cd 1.6 to 3.2 eV too high.", "Energies are from the Fermi level, and states are counted down to −17 eV. A shell may have gaps between its marks, so its centre is a mean and needn't be a level. Weight in a distant band can pull a mark far out, and the centre too.", "Densities of states are of both spins, and are converged to about 5%, except beside narrow peaks and in dips. Those at the Fermi level are averaged over about 0.1 eV, so beside a steep edge they take in its tail.", "The remaining notes are on the crystal's structure and ground state.", "The crystal's structure is within 0.1 Å of space group C2/m."], "caution": "Some of these results are doubtful; see the notes after them.", "structure": {"cell": {"a": 4.112, "b": 5.233, "c": 8.124, "alpha": 71.97, "beta": 75.51, "gamma": 66.99}, "sites": [["Mg", "2i", 0.4995, 0.2657, 0.7351], ["Zn", "2i", 0.215, 0.8556, 0.7133], ["Zn", "2i", 0.2655, 0.3794, 0.0896], ["Ga", "1a", 0, 0, 0], ["Ga", "2i", 0.1427, 0.278, 0.4393]], "relaxed_in": "r²SCAN", "starting_structure": "a calculated one from the Alexandria database"}, "values": {"filled_shells": {"Zn 3d": {"electrons_per_atom": 10.0, "centre_eV": -8.01, "lower_mark_eV": -8.5, "upper_mark_eV": -7.6}, "Ga 4s": {"electrons_per_atom": 1.5, "centre_eV": -6.7, "lower_mark_eV": -9.8, "upper_mark_eV": -2.0}, "Ga 4p": {"electrons_per_atom": 3.2, "centre_eV": -3.53, "lower_mark_eV": -7.9, "upper_mark_eV": -0.8}}, "states_at_the_fermi_level_per_eV_per_atom": 0.27, "mean_states_per_eV_per_atom_in_ranges_from_the_fermi_level": {"−1.5 to 0 eV": 0.27, "−0.3 to 0 eV": 0.26, "0 to 0.3 eV": 0.28, "0 to 1.5 eV": 0.3}, "shares_at_the_fermi_level_percent": {"Ga 4p": 45, "Ga 4s": 9, "Zn 3d": 2, "the rest": 44}, "states_at_the_fermi_level_per_eV_per_atom_of_its_element": {"Zn 3d": 0.01, "Ga 4s": 0.074, "Ga 4p": 0.36}}, "ground_state": {"method": "r²SCAN", "program": "our DFT code", "energy_above_hull_meV_per_atom": 59, "magnetic_order": "none"}, "notes_on_the_results": {"notes": ["Within 1.5 eV of the Fermi level the density of states, per eV and atom and averaged over about 0.1 eV, is highest (0.35) at the upper end of that range. Within 1.5 eV of the Fermi level it is lowest (0.26) at −0.10 eV.", "The rest of the states lies in shells that aren't named, such as most elements' outer s, or in no orbital, as between the atoms. At the Fermi level it is so large that the named shells are a poor description. Most metals' empty p shells aren't projected on, so their neighbours' counts and shares take in part of that weight."]}, "run_times": {"this_property": ["Our DFT code, r²SCAN single point with density of states (9 atoms, 400 k-points, 2,268-point k-mesh for the density of states): 67 s on 16 vCPUs (AMD EPYC)."]}}